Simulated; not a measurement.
{"formula": "Ba2PuO5(OH)", "space_group": "P1", "property": "altermagnetism and spin splitting", "method": {"name": "r²SCAN+U (U = 1 eV on Pu)", "program": "dft", "known_error": "Its classing of a given order agreed with a second analysis for all 137 antiferromagnets in our tests, so it is as sure as the calculated order and structure."}, "notes": ["These values belong to the calculated collinear order, which may well not be the real one, and another order would have others.", "The values leave out spin–orbit coupling.", "The remaining notes are on the crystal's structure and ground state.", "The moments on plutonium are the spins alone, without the orbital moment, which opposes the spin and is usually as large or larger. The real moments on plutonium, and their order, may be quite different, or they may vanish.", "With spin–orbit coupling a gap in r²SCAN+U is usually too narrow, so it needn't be nearer the real one than the gap without.", "r²SCAN+U can choose the wrong magnetic order, or give one to a crystal that really has none."], "caution": "The crystal's structure or ground state is in some doubt; see the notes after the results.", "structure": {"cell": {"a": 5.687, "b": 5.943, "c": 6.334, "alpha": 92.02, "beta": 118.32, "gamma": 116.18}, "sites": [["Ba", "1a", 0, 0, 0], ["Ba", "1a", -0.0018, 0.5396, 0.4774], ["Pu", "1a", 0.4978, 0.2681, 0.7342], ["O", "1a", 0.0127, 0.5301, 0.0656], ["O", "1a", 0.0517, 0.0431, 0.4336], ["O", "1a", 0.389, 0.4239, 0.9203], ["O", "1a", 0.4324, 0.9849, 0.8879], ["O", "1a", 0.5706, 0.5535, 0.5867], ["O", "1a", 0.6288, 0.1273, 0.5682], ["H", "1a", 0.1906, 0.5666, 0.0557]], "relaxed_in": "r²SCAN+U (U = 1 eV on Pu)", "starting_structure": "a calculated one from the Alexandria database"}, "values": {"is_altermagnet": false, "largest_spin_moment_within_a_sphere_μB": 1.13}, "ground_state": {"method": "r²SCAN+U", "program": "dft", "energy_above_hull_meV_per_atom": 50, "magnetic_order": "antiferromagnetic", "kind_of_order_is_decided_in_this_method": false}, "notes_on_the_results": {"notes": ["In the calculated order, spins are opposed in all of the Pu–Pu pairs at 5.69 Å and in all at 5.94 Å. The real crystal's pattern can be another.", "It isn't an altermagnet, since a translation takes one spin's atoms to the other's, which makes the two spins' bands the same at every k-point. None of the orders that were searched is one.", "The remaining notes are on the crystal's structure and ground state.", "The magnetic order is undecided, since the lowest states are too close to rank with confidence.", "The gap depends on the order: in r²SCAN+U and on the same k-points, another state, with a net moment of 1.0 μB per formula unit, has a gap that is 0.09 eV narrower."]}}